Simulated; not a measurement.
{"formula": "Li2UV2S6", "space_group": "C2/m", "property": "effective masses", "method": {"name": "r²SCAN without spin–orbit coupling or phonons, as the bare bands' conductivity masses, averaged over each edge's carriers at 300 K", "program": "The DFT code and BoltzTraP2 26.3.1"}, "notes": ["A carrier's mass is the harmonic mean over directions.", "The distance to the next band is the least at one k-point, among the states within 0.1 eV of the edge.", "The moments are held in their order, which a real crystal may have lost at 300 K. Another order, even of nearly the same energy, can halve or double a heavy mass.", "Values are capped at 50 mₑ. A heavier mass is only rough, and the interpolation's noise can make it far too light.", "In reality an actinide's 5f bands are much changed by spin–orbit coupling and by correlation, which are left out, so the figures for any edge that is made of them are only a rough guide.", "The remaining notes are on the crystal's structure and ground state.", "A partly filled 5f shell has several states in r²SCAN, and a calculation can end in one that is up to 0.1 eV per atom above the lowest, with another gap and another ranking of the magnetic orders.", "The ground state's moments on uranium are the spins alone, without the orbital moments that spin–orbit coupling brings. The real moments on uranium, and their order, may be quite different, or they may vanish.", "r²SCAN puts the filled 5f levels of uranium too high and the empty ones too low, so the real gap may be much wider than r²SCAN's.", "r²SCAN can choose the wrong magnetic order, or give one to a crystal that really has none."], "caution": "Some of these results are doubtful; see the notes after them.", "values": {"electron_mass_mₑ": 4.2, "electron_masses_by_direction_mₑ": {"along b": 1.6, "along a": 13, "normal to the ab plane": "over 50"}, "electron_density_of_states_mass_mₑ": 5.1, "effective_density_of_conduction_states_at_300_K_per_cm3": 2.9e+20, "distance_to_the_next_conduction_band_of_its_spin_eV": 0.44, "hole_mass_mₑ": 3.1, "hole_masses_by_direction_mₑ": {"along b": 1.4, "at 14° from a": 6.8, "at 14° from the normal to the ab plane": 13}, "hole_density_of_states_mass_mₑ": 4.4, "effective_density_of_valence_states_at_300_K_per_cm3": 2.3e+20, "distance_to_the_next_valence_band_of_its_spin_eV": 0.18}, "structure": {"cell": {"a": 6.277, "b": 10.758, "c": 6.489, "beta": 108.05}, "sites": [["Li", "4g", 0, 0.173, 0], ["U", "2c", 0, 0, 0.5], ["V", "4h", 0, 0.3446, 0.5], ["S", "4i", 0.2723, 0, 0.2577], ["S", "8j", 0.2554, 0.3205, 0.2727]], "relaxed_in": "r²SCAN", "starting_structure": "a calculated one from the Alexandria database"}, "ground_state": {"method": "r²SCAN", "program": "dft", "energy_above_hull_meV_per_atom": 0, "magnetic_order": "antiferromagnetic", "kind_of_order_is_decided_in_this_method": false}, "notes_on_the_results": {"notes": ["Electrons: 1.56 mₑ along b, 12.9 along a and 1700 normal to the ab plane, with a harmonic mean of 4.17. Their density-of-states mass, with all bands and valleys, is 5.07 mₑ. At the edge's own wavevector, the next band of its spin lies 0.55 eV higher. Among the states within 0.1 eV of the edge, that vertical distance falls to about 0.44 eV.", "The gap of these bands, 0.40 eV, is well under HSE06's, 1.01, so their edges may be other states than the real ones, or have other shapes.", "The real crystal may be a metal, without these band edges.", "The magnetic cell is twice as large as the crystal's primitive cell. That folds the bands, so the next band can be the same one, brought from another wavevector.", "The remaining notes are on the crystal's structure and ground state.", "The magnetic order is undecided, since the lowest states are too close to rank with confidence.", "The gap depends on the order: in r²SCAN and on the same k-points, another state, with a net moment of 6.0 μB per formula unit, has a gap that is 0.11 eV narrower."], "on_the_method": {"known_error": "We have no test on magnets or on bands as narrow as its electrons' and holes', whose masses depend strongly on the functional, and whose real carriers often hop as small polarons."}}, "run_times": {"this_property": ["r²SCAN single point with band energies, 6 runs (22 atoms, 96 k-points, spin-polarised): from 30 s (bands at 1 k-point) to 2.2 min (bands at 320 k-points) on 16 vCPUs (Intel Xeon), summing to 9.6 min.", "BoltzTraP2, band interpolation and Boltzmann transport (22 atoms, 12 bands, 542 irreducible k-points): 6 s on 4 vCPUs (Intel Xeon).", "Together these used 2.6 vCPU-hours."]}}